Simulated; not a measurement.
{"conductor": "Ir (fcc)", "space_group": "Fm-3m (225)", "shape": "a free-standing (111) film", "atoms_in_the_bare_cut's_repeat": "Ir5", "cover_on_the_upper_face": "H", "nominal_thickness_nm_at_r²SCAN's_lattice": 1.11, "series": ["The (111) films of Ir (fcc), with H on the upper face", "Covers on the 1.11 nm (111) film of Ir (fcc)"], "about": "The ballistic conductance counts the channels that are open along the current, with the atoms at rest. It's the most that this perfect periodic structure could pass, with ideal contacts, and isn't a resistivity: a real line conducts far less once it's longer than a mean free path, and roughness can scatter its surface's states most.", "method": "Plane-wave PAW DFT in VASP, in r²SCAN, PBEsol, RPBE and PBEsol+SOC, at 450 eV, with the datasets H and Ir, about 13 Å of vacuum and no dipole correction. The structure is r²SCAN's, and in PBEsol and RPBE it's scaled evenly to that method's own bulk volume, without being relaxed again. PBEsol+SOC adds spin–orbit coupling to PBEsol's converged potential, without further self-consistency. The self-consistent run, which gives the work function, has a Gaussian smearing of 0.06 eV, and k-points that span 60 Å or more. In its fixed potential we took the bands and their slopes at 1498 k-points in r²SCAN, on a mesh that is 3 times as fine near the Fermi level. Our own script then continued each level linearly across its cell of that mesh, found the chemical potential at 300 K, and averaged the number of open channels over the electrons' energies. The bulk's values are calculated likewise, along the same direction. The nominal thickness is that of a layer that holds the conductor's atoms at the bulk's mean volume for an atom. The adsorption energy is over the bare film and half of a molecule of H2, at 0 K and with no zero-point energy, so a negative one binds. 1 fΩ m² is 10⁻¹⁵ Ω m², and one quantum is 77.5 µS.", "structure_found_by": "It's a flat cut through the crystal. It keeps r²SCAN's bulk lattice along its plane, in the shortest repeat. PBEsol relaxed all its atoms, both as cut and from a shaken start with no symmetry. The shaken one ended no lower, to within 4 meV, so r²SCAN then relaxed the other. Longer repeats and other packings weren't searched, so it needn't be the lowest form, and a real film might reconstruct or break up. One H atom in each 2 of those repeats was then set on the upper face at 6 places in turn, and the whole film was shaken and relaxed in PBEsol. Those ended up to 0.05 eV apart, and r²SCAN relaxed the lowest, in any symmetry that it nearly had and that cost it no energy. It did the same for the next that was over 0.02 eV higher, and this is the lower of the two. Other coverages, other orders and starts beneath the face weren't tried. The cover has one atom in every 2 repeats of the bare film, or 7.8 per nm². It's perfectly ordered, so it changes the bands but scatters nothing. Its atoms lie 2.7 Å apart, in rows that are 4.7 Å apart and run at 60° to [10-1] and 30° to [1-21]. r²SCAN's relaxation has 0.1 eV of smearing, and k-points that span 40 Å or more. With those it also tried a start with parallel moments and one with mixed signs. No moment of 0.1 μB stayed that lowers the cell by 3 meV, so the final runs start with no spin. The bare film, with which it's compared, is magnetic.", "tests": "Our sums gave free electrons' exact conductance within 1% in one, two and three dimensions, but they can miscount at a node or a small gap, usually upwards, unless the mesh there is very fine. Several metals' bulk conductances are within about 1% of those that a second code, our DFT code, gave by another method, and CoSi's and CuAl2's within 3%. A finer mesh moved most tested bulks' by at most about 1%. In seven films, of Cu, Ru, Mo, NiAl, MoP, CoSi and NbAs, a cutoff of 600 eV, 5 Å more vacuum, denser k-points or a finer mesh for the bands moved r²SCAN's conductance by at most 1.1%, its excess energy by 0.4% and its work function by 0.03 eV (0.7%). ", "lab_check": "The conductance hasn't been checked against measurements. The work functions missed our check, on 24 clean faces of ten elements, in films of 1.5 nm or more, against Derry, Kern and Worth's recommended values (as arXiv:1902.07811 quotes them). On average r²SCAN's were 0.28 eV (5.9%) off, PBEsol's 0.20 eV (4.2%) and RPBE's 0.41 eV (8.7%), mostly too low, where our mark was 5%. Their changes between faces were 38 to 43% off, against a mark of 35%, though about 89% had the right sign.", "doubts": ["Some of these results are doubtful; see the notes after them."], "results": {"r²SCAN": {"ballistic_conductance_along": {"[10-1]": {"in_quanta_of_2e2_over_h_per_nm_of_width": 21.0, "per_area_of_the_cross_section_per_fOhm_m2": 1.46, "the_bulk's_per_fOhm_m2": 2.01, "over_the_bulk's": 0.729, "over_the_bare_film's": 0.793, "quanta_with_the_chemical_potential_shifted_by_eV": {"-0.2": 21.4, "-0.1": 21.1, "+0.1": 20.5, "+0.2": 19.9}, "conductivity_over_the_bulk's_if_all_states_had_one_lifetime": 0.528}, "[1-21]": {"in_quanta_of_2e2_over_h_per_nm_of_width": 21.3, "per_area_of_the_cross_section_per_fOhm_m2": 1.48, "the_bulk's_per_fOhm_m2": 1.99, "over_the_bulk's": 0.746, "over_the_bare_film's": 0.837, "quanta_with_the_chemical_potential_shifted_by_eV": {"-0.2": 22.0, "-0.1": 21.5, "+0.1": 21.1, "+0.2": 20.8}, "conductivity_over_the_bulk's_if_all_states_had_one_lifetime": 0.57}}, "density_of_states_at_the_chemical_potential_per_eV_and_atom_of_the_conductor": 0.966, "the_bulk's_density_of_states": 0.876, "mean_of_the_two_faces'_work_functions_eV": 5.55, "adsorption_energy_eV_per_atom": -0.55}, "PBEsol": {"lengths_scaled_by": 0.9951, "ballistic_conductance_along": {"[10-1]": {"in_quanta_of_2e2_over_h_per_nm_of_width": 21.2, "per_area_of_the_cross_section_per_fOhm_m2": 1.48, "the_bulk's_per_fOhm_m2": 2.04, "over_the_bulk's": 0.726, "over_the_bare_film's": 0.793, "quanta_with_the_chemical_potential_shifted_by_eV": {"-0.2": 21.5, "-0.1": 21.8, "+0.1": 20.5, "+0.2": 20.1}, "conductivity_over_the_bulk's_if_all_states_had_one_lifetime": 0.518}, "[1-21]": {"in_quanta_of_2e2_over_h_per_nm_of_width": 21.6, "per_area_of_the_cross_section_per_fOhm_m2": 1.51, "the_bulk's_per_fOhm_m2": 2.02, "over_the_bulk's": 0.746, "over_the_bare_film's": 0.838, "quanta_with_the_chemical_potential_shifted_by_eV": {"-0.2": 22.3, "-0.1": 22.4, "+0.1": 21.0, "+0.2": 20.9}, "conductivity_over_the_bulk's_if_all_states_had_one_lifetime": 0.557}}, "density_of_states_at_the_chemical_potential_per_eV_and_atom_of_the_conductor": 1.01, "the_bulk's_density_of_states": 0.895, "mean_of_the_two_faces'_work_functions_eV": 5.57, "adsorption_energy_eV_per_atom": -0.63}, "RPBE": {"lengths_scaled_by": 1.0091, "ballistic_conductance_along": {"[10-1]": {"in_quanta_of_2e2_over_h_per_nm_of_width": 21.0, "per_area_of_the_cross_section_per_fOhm_m2": 1.45, "the_bulk's_per_fOhm_m2": 1.99, "over_the_bulk's": 0.727, "over_the_bare_film's": 0.796, "quanta_with_the_chemical_potential_shifted_by_eV": {"-0.2": 21.2, "-0.1": 21.5, "+0.1": 20.2, "+0.2": 19.8}, "conductivity_over_the_bulk's_if_all_states_had_one_lifetime": 0.523}, "[1-21]": {"in_quanta_of_2e2_over_h_per_nm_of_width": 21.3, "per_area_of_the_cross_section_per_fOhm_m2": 1.47, "the_bulk's_per_fOhm_m2": 1.98, "over_the_bulk's": 0.746, "over_the_bare_film's": 0.84, "quanta_with_the_chemical_potential_shifted_by_eV": {"-0.2": 21.9, "-0.1": 22.1, "+0.1": 20.8, "+0.2": 20.7}, "conductivity_over_the_bulk's_if_all_states_had_one_lifetime": 0.562}}, "density_of_states_at_the_chemical_potential_per_eV_and_atom_of_the_conductor": 1.09, "the_bulk's_density_of_states": 0.967, "mean_of_the_two_faces'_work_functions_eV": 5.38, "adsorption_energy_eV_per_atom": -0.36}, "PBEsol+SOC": {"lengths_scaled_by": 0.9951, "ballistic_conductance_along": {"[10-1]": {"in_quanta_of_2e2_over_h_per_nm_of_width": 19.8, "per_area_of_the_cross_section_per_fOhm_m2": 1.39, "the_bulk's_per_fOhm_m2": 1.94, "over_the_bulk's": 0.714, "over_the_bare_film's": 0.783, "quanta_with_the_chemical_potential_shifted_by_eV": {"-0.2": 19.6, "-0.1": 19.7, "+0.1": 19.2, "+0.2": 18.2}, "conductivity_over_the_bulk's_if_all_states_had_one_lifetime": 0.474}, "[1-21]": {"in_quanta_of_2e2_over_h_per_nm_of_width": 20.6, "per_area_of_the_cross_section_per_fOhm_m2": 1.44, "the_bulk's_per_fOhm_m2": 1.92, "over_the_bulk's": 0.751, "over_the_bare_film's": 0.842, "quanta_with_the_chemical_potential_shifted_by_eV": {"-0.2": 20.8, "-0.1": 20.8, "+0.1": 20.1, "+0.2": 19.4}, "conductivity_over_the_bulk's_if_all_states_had_one_lifetime": 0.524}}, "density_of_states_at_the_chemical_potential_per_eV_and_atom_of_the_conductor": 1.07, "the_bulk's_density_of_states": 0.91}}, "agreement_on_the_conductance_per_area": {"[10-1]": {"range_across_methods_as_percent_of_their_mean": 7, "it_is": "below the bulk's in every method"}, "[1-21]": {"range_across_methods_as_percent_of_their_mean": 5, "it_is": "below the bulk's in every method"}}, "inside_the_film": {"about": "In r²SCAN. The shares of the conductance along [10-1] weigh each state by its projections on the atoms' spheres, which favour d orbitals.", "layers": 5, "spacings_of_the_top_layers_in_the_bulk_and_here_A": [[2.224, 2.196], [2.224, 2.231], [2.224, 2.217]], "the_cover": {"atoms_per_nm2": 7.8, "height_over_the_conductor's_highest_atom_A": 1.59, "bonds_within_1.25_times_its_shortest_A": {"Ir": [1.59]}, "percent_of_the_conductance": 0.1}, "percent_of_the_conductance_by_layer_from_the_top": [["Ir2", 19.5], ["Ir2", 17.5], ["Ir2", 16.8], ["Ir2", 21.4], ["Ir2", 24.7]]}, "structure_in_r²SCAN": {"repeat_A": [[4.086, 2.3591, 0.0], [-1.362, 2.3591, 0.0]], "currents'_directions": {"[10-1]": [1.0, 0.0, 0.0], "[1-21]": [0.0, -1.0, 0.0]}, "atoms_A": [["Ir", 1.364, 0.786, 7.525], ["Ir", 0.009, 0.003, 9.71], ["Ir", 2.73, 1.574, 11.905], ["Ir", 1.372, 0.79, 14.147], ["Ir", 0.002, -0.001, 16.391], ["Ir", 2.731, 3.148, 7.532], ["Ir", 1.368, 2.361, 9.702], ["Ir", 4.091, 3.933, 11.939], ["Ir", 2.726, 3.144, 14.16], ["Ir", 1.363, 2.358, 16.307], ["H", 0.011, 0.005, 17.978]]}, "notes_on_the_results": {"doubts": ["Of the bare film. The largest moment in r²SCAN was 0.16 μB in the relaxation, and 0.00 μB in a final run from those moments, with a narrower smearing and denser k-points, so the moments are unsure."]}, "run_times": ["r²SCAN relaxation of a bulk crystal, in VASP, 2 runs (1 atoms): 13 to 29 s each on 16 vCPUs (AMD EPYC).", "r²SCAN bands of a bulk crystal, in VASP (1 atoms): 200 s on 16 vCPUs (AMD EPYC).", "PBEsol relaxation of a bulk crystal, in VASP, 2 runs (1 atoms): 6 to 26 s each on 16 vCPUs (AMD EPYC).", "PBEsol bands of a bulk crystal, in VASP (1 atoms): 95 s on 16 vCPUs (AMD EPYC).", "RPBE relaxation of a bulk crystal, in VASP, 2 runs (1 atoms): 7 to 15 s each on 16 vCPUs (AMD EPYC).", "RPBE bands of a bulk crystal, in VASP (1 atoms): 379 s on 16 vCPUs (AMD EPYC).", "PBEsol bands with spin–orbit coupling of a bulk crystal, in VASP (1 atoms): 740 s on 16 vCPUs (AMD EPYC).", "PBEsol relaxation of a film, in VASP, 10 runs (5 to 11 atoms): 41 to 1,683 s each on 16 vCPUs (AMD EPYC, Intel Xeon).", "r²SCAN relaxation of a film, in VASP, 4 runs (5 to 11 atoms): 141 to 739 s each on 16 vCPUs (AMD EPYC).", "r²SCAN single point of a film, in VASP, 9 runs (5 to 11 atoms): 247 to 1,295 s each on 16 vCPUs (AMD EPYC, Intel Xeon).", "r²SCAN bands of a film, in VASP, 2 runs (5 to 11 atoms): 3,683 to 6,292 s each on 16 vCPUs (AMD EPYC).", "r²SCAN single point of a bulk crystal, in VASP (1 atoms): 42 s on 16 vCPUs (AMD EPYC).", "PBEsol bands of a film, in VASP, 2 runs (5 to 11 atoms): 1,502 to 2,868 s each on 16 vCPUs (AMD EPYC).", "PBEsol single point of a film, in VASP, 3 runs (5 atoms): 108 to 152 s each on 16 vCPUs (AMD EPYC, Intel Xeon).", "PBEsol single point of a bulk crystal, in VASP (1 atoms): 28 s on 16 vCPUs (Intel Xeon).", "RPBE bands of a film, in VASP, 2 runs (5 to 11 atoms): 1,096 to 3,231 s each on 16 vCPUs (AMD EPYC).", "RPBE single point of a film, in VASP, 3 runs (5 atoms): 102 to 247 s each on 16 vCPUs (AMD EPYC, Intel Xeon).", "RPBE single point of a bulk crystal, in VASP (1 atoms): 20 s on 16 vCPUs (Intel Xeon).", "PBEsol bands with spin–orbit coupling of a film, in VASP, 2 runs (5 to 11 atoms): 3,124 to 13,792 s each on 16 vCPUs (AMD EPYC).", "r²SCAN relaxation of a molecule, in VASP, 2 runs (2 atoms): 26 to 31 s each on 16 vCPUs (AMD EPYC).", "r²SCAN single point of a molecule, in VASP (2 atoms): 12 s on 16 vCPUs (AMD EPYC).", "PBEsol relaxation of a molecule, in VASP, 2 runs (2 atoms): 6 to 11 s each on 16 vCPUs (AMD EPYC, Intel Xeon).", "PBEsol single point of a molecule, in VASP (2 atoms): 7 s on 16 vCPUs (AMD EPYC).", "RPBE relaxation of a molecule, in VASP, 2 runs (2 atoms): 6 to 25 s each on 16 vCPUs (AMD EPYC).", "RPBE single point of a molecule, in VASP (2 atoms): 8 s on 16 vCPUs (AMD EPYC)."]}